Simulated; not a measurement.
{"formula": "Cu2Se", "space_group": "C2/m", "property": "band gap", "method": {"name": "HSE06, without phonons or spin–orbit coupling", "program": "dft", "known_error": "In our tests HSE06 closed several narrow gaps, of up to 0.3 eV, and an optical one of 0.75 eV. A zero can also be false where the real crystal has a lower symmetry."}, "notes": ["The calculation keeps the crystal's symmetry, so it could miss a gap that needs orbitals or charges to order, or atoms to pair."], "values": {"band_gap_eV": 0.0}, "measured": ["Measured on Cu2Se (fluorite, Fm-3m): band gap 1.2 eV (300 K, direct, uncertain).", "Measured on Cu2Se (phase not stated): band gap 1.2 eV (298 K, direct).", "Measured on Cu2Se (cubic, Fm-3m): band gap 1.4 eV (indirect)."], "structure": {"cell": {"a": 7.567, "b": 3.801, "c": 7.023, "beta": 104.84}, "sites": [["Cu", "4i", 0.0848, 0, 0.1933], ["Cu", "4i", 0.3619, 0, 0.0635], ["Se", "4i", 0.1981, 0, 0.709]], "relaxed_in": "r²SCAN+rVV10", "starting_structure": "a calculated one from the Alexandria database"}, "ground_state": {"method": "r²SCAN+rVV10", "program": "dft", "energy_above_hull_meV_per_atom": 52, "band_gap_eV": 0.0, "magnetic_order": "none"}, "run_times": {"this_property": ["HSE06 single point with band energies (6 atoms, 147 k-points, bands at 8 k-points): 10 s on 16 vCPUs (AMD EPYC).", "HSE06 single point (6 atoms, 147 k-points): 11 s on 16 vCPUs (AMD EPYC).", "Together these used 5.6 vCPU-minutes."]}}